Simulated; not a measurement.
{"material": "amorphous SiO₂/largely crystalline HfO₂ with an oxide layer of 75% Ta and 25% Mg", "family": "dipole layers between amorphous silica and largely crystalline hafnia", "design": {"dopant": "Mg", "codopant": "Ta", "share": 75}, "added_cations_1e14_per_cm2": {"Mg": 1.81, "Ta": 5.44}, "method": "Learned potentials made this structure. NEP89 quenched the two films, and PET-MAD relaxed them, and then, with every mass set to 25 u, melted the middle of the stack at 5000 K, held it at 3200 K for 4.5 ps, cooled it to 1400 K in 9 ps and then to 100 K, and relaxed it. r²SCAN at 500 eV (PAW, Γ point, dipole correction) then relaxed it for up to 12 steps, towards 0.12 eV/Å. Atoms tagged 0 stayed where the potentials put them, and those tagged 2 moved as one body. The undoped stacks' and crystalline oxides' values were calculated beforehand in the DFT code, with the same PAW files. A threshold shift is the vacuum step of a blank, which is the same stack with a layer of HfO₂, less this stack's.", "check_against_measurements": "This method missed its check: for six elements, differences between mean shifts were 0.32 V off, where 0.25 was allowed and predicting no change gives 0.44. That supports a large change's direction, and not its size. The other quantities are unchecked.", "limits": "There is no silicon channel, gate metal or fixed charge, and the layer was put at the interface by hand. The potentials have no explicit long-range electrostatics. PET-MAD's energies favour large dipoles more than r²SCAN's do, so it probably exaggerates differences between layers. The slab's free faces can set its gap. The melt's height is fixed by an assumed volume for each oxide, which the added thickness mostly repeats.", "note": "This is one small glass. Its step scatters from glass to glass by 0.6 to 1.2 V, depending on the layer, so only the mean of many is a prediction. A state's shares are as the DFT code divides it among the atoms, and another division would give other shares.", "zero_of_the_shifts": "The blank only adds HfO₂ to HfO₂, which should shift nothing, yet its vacuum step lies 0.26 ± 0.05 V from that of the stack with no layer, for an unknown cause. So the zero of these shifts is unsure by about that much, and those from the blank were mostly more negative than the measured ones. This layer's mean shift is negative from the blank and positive from the stack with no layer, so the calculation doesn't show which way it moves a threshold.", "threshold_shift_of_all_cells_V": {"mean": -0.148, "standard_error": 0.067, "cells": 127, "mean_from_the_stack_with_no_layer": 0.116}, "r2SCAN": {"vacuum_step_hafnia_less_silica_eV": -1.169, "slab_gap_eV": 3.461, "highest_filled_state_shares": {"O": 0.96, "Si": 0.0, "Hf": 0.04, "Ta": 0.0, "Mg": 0.0}, "lowest_empty_state_shares": {"O": 0.35, "Si": 0.0, "Hf": 0.1, "Ta": 0.55, "Mg": 0.0}, "threshold_shift_V": 0.421, "largest_force_left_eV_per_angstrom": 0.052, "dopants": {"Mg": {"effective_coordination_number": 4.47, "oxygen_bond_angstrom": 2.046, "share_of_its_oxygens_on_Si": 0.1, "share_of_its_oxygens_on_Hf": 0.7}, "Ta": {"effective_coordination_number": 5.41, "oxygen_bond_angstrom": 1.975, "share_of_its_oxygens_on_Si": 0.15, "share_of_its_oxygens_on_Hf": 0.74}}, "Si_O_Si_bridges": 44, "oxygens_on_one_Si": 8, "O_O_bonds": 0}, "structure_from_the_learned_potentials": {"cell_angstrom": [10.5, 10.5, 29.0], "elements": "O Si Si O Si Si O O O O O O O O Si Si O Si O O Si O Si O O O O O O O O O Si Si Si Si O Si O O O O O O O O O Si Si Si O O Si O Si Si Si O O Si O Si O O O O O O O O Si O O O O Hf O Hf Hf O O Hf O O Hf O O O O O O O O O Hf O O O O Hf Hf O Hf Hf Hf O O Hf O Hf O O Hf Hf Hf O Hf O Hf Hf O Hf O O O O O O O O O O O O Hf O O Hf O O Hf Hf O O O O O Ta O Ta O O Ta O O Mg Mg O O O O O Ta Ta O Ta O O O", "tags": "0011110101001001111010101000011110000011100111111000010001011110000010012121122121112112222211121212122112222122222112121111111221211112222112121111111111111111111111111", "positions_angstrom": [[3.792, 8.636, 7.508], [7.759, 6.128, 5.775], [9.734, 1.122, 9.284], [5.458, 9.372, 12.017], [0.017, 8.717, 8.763], [2.002, 9.56, 10.896], [2.529, 9.743, 5.579], [4.037, 5.184, 9.693], [0.84, 8.974, 7.382], [9.647, 7.361, 8.802], [9.82, 1.981, 7.911], [0.315, 0.647, 5.891], [0.966, 8.659, 10.063], [5.934, 2.507, 5.485], [5.158, 8.145, 8.25], [7.299, 1.603, 11.29], [7.654, 3.223, 11.548], [3.189, 1.14, 8.956], [4.246, 1.378, 12.491], [5.305, 6.587, 7.867], [0.729, 1.568, 11.853], [7.894, 6.068, 7.386], [4.802, 5.256, 11.121], [7.062, 10.428, 5.439], [6.672, 3.325, 9.15], [6.581, 5.103, 5.327], [7.075, 1.338, 7.637], [5.059, 8.904, 5.202], [7.426, 7.683, 5.366], [5.038, 8.255, 9.828], [2.982, 8.534, 11.628], [8.49, 1.206, 10.291], [7.415, 4.223, 10.263], [0.003, 4.905, 5.914], [1.467, 10.311, 6.664], [2.9, 5.617, 5.708], [6.392, 8.9, 7.507], [5.436, 4.038, 5.792], [4.266, 3.956, 11.927], [6.404, 5.328, 10.849], [7.116, 1.128, 12.81], [0.161, 3.307, 5.761], [8.515, 2.015, 5.588], [5.782, 5.922, 14.645], [1.281, 0.021, 11.993], [0.458, 1.642, 10.226], [3.249, 2.37, 10.042], [7.704, 9.411, 14.957], [6.065, 1.832, 8.804], [7.073, 1.446, 6.019], [10.377, 5.223, 7.513], [4.625, 1.343, 8.216], [3.629, 8.592, 5.872], [8.719, 4.964, 9.648], [6.535, 8.962, 5.868], [9.963, 1.967, 6.291], [4.356, 5.309, 8.132], [1.934, 2.595, 12.238], [9.2, 5.596, 5.193], [3.457, 2.548, 11.667], [2.998, 10.354, 9.901], [4.54, 8.198, 11.368], [9.645, 10.061, 8.888], [1.372, 5.433, 5.24], [4.016, 4.548, 5.121], [2.956, 5.472, 7.334], [5.168, 4.098, 7.408], [2.117, 0.875, 7.738], [9.971, 1.919, 12.784], [3.246, 7.139, 5.301], [9.157, 5.873, 8.366], [7.854, 8.169, 13.99], [4.308, 7.453, 23.879], [0.934, 4.031, 16.58], [0.811, 10.268, 23.834], [9.307, 5.264, 19.736], [7.81, 3.949, 20.231], [0.81, 3.648, 22.344], [4.311, 8.899, 22.357], [8.002, 8.927, 16.484], [6.062, 5.063, 21.862], [2.734, 4.93, 16.849], [1.037, 1.356, 19.544], [6.23, 10.162, 14.852], [4.309, 3.647, 22.346], [9.381, 4.112, 18.007], [9.878, 7.006, 18.803], [6.062, 10.313, 21.872], [0.809, 5.013, 23.819], [7.808, 10.267, 23.833], [7.812, 5.014, 23.819], [2.56, 5.062, 21.863], [8.978, 4.554, 14.202], [7.994, 9.101, 20.122], [6.094, 0.016, 19.73], [7.807, 2.209, 23.875], [0.836, 9.342, 16.028], [7.807, 7.454, 23.877], [10.38, 6.388, 16.16], [6.059, 6.309, 23.449], [9.661, 0.137, 19.831], [4.308, 2.207, 23.877], [0.81, 8.901, 22.359], [8.452, 2.367, 13.994], [0.671, 7.788, 17.488], [2.561, 2.533, 22.062], [9.56, 7.786, 22.067], [7.81, 8.9, 22.358], [9.559, 10.313, 21.877], [7.966, 8.131, 18.383], [6.059, 7.786, 22.066], [2.559, 10.314, 21.874], [9.559, 6.308, 23.449], [9.558, 1.066, 23.458], [2.559, 6.309, 23.449], [7.786, 5.475, 16.312], [9.893, 0.414, 16.5], [0.81, 2.21, 23.874], [4.501, 2.478, 18.493], [6.059, 1.062, 23.456], [4.327, 1.111, 20.042], [2.57, 10.451, 19.798], [2.24, 6.571, 17.905], [4.142, 9.085, 20.14], [9.4, 2.538, 15.753], [2.815, 6.006, 15.06], [7.531, 6.341, 19.232], [9.559, 2.534, 22.063], [4.314, 10.265, 23.831], [6.73, 3.202, 15.057], [4.311, 5.013, 23.819], [4.562, 6.438, 19.639], [1.202, 1.251, 16.696], [0.425, 3.915, 19.962], [4.106, 7.869, 18.434], [9.56, 5.062, 21.861], [6.058, 2.534, 22.063], [7.808, 3.648, 22.344], [2.56, 7.788, 22.067], [4.613, 3.665, 20.127], [5.95, 5.127, 19.794], [2.56, 1.064, 23.457], [9.502, 1.575, 18.181], [0.81, 7.454, 23.878], [8.714, 0.254, 14.826], [2.525, 3.376, 18.333], [2.254, 9.114, 18.209], [0.659, 2.89, 18.363], [4.278, 3.642, 16.441], [2.578, 10.298, 16.418], [7.842, 1.062, 20.086], [0.802, 9.384, 20.334], [4.913, 10.374, 13.543], [3.44, 0.267, 14.826], [6.238, 3.972, 18.021], [7.756, 6.315, 14.318], [7.746, 2.544, 18.727], [9.769, 9.492, 18.105], [4.738, 6.231, 16.929], [6.163, 1.372, 18.214], [6.033, 1.233, 10.33], [4.27, 8.514, 13.919], [6.018, 4.51, 16.117], [4.281, 7.113, 15.134], [6.009, 8.805, 18.412], [9.583, 4.667, 16.024], [3.462, 0.758, 17.763], [4.593, 6.654, 11.902], [3.784, 8.555, 16.389]]}, "structure_after_r2SCAN": {"cell_angstrom": [10.5, 10.5, 29.0], "elements": "O Si Si O Si Si O O O O O O O O Si Si O Si O O Si O Si O O O O O O O O O Si Si Si Si O Si O O O O O O O O O Si Si Si O O Si O Si Si Si O O Si O Si O O O O O O O O Si O O O O Hf O Hf Hf O O Hf O O Hf O O O O O O O O O Hf O O O O Hf Hf O Hf Hf Hf O O Hf O Hf O O Hf Hf Hf O Hf O Hf Hf O Hf O O O O O O O O O O O O Hf O O Hf O O Hf Hf O O O O O Ta O Ta O O Ta O O Mg Mg O O O O O Ta Ta O Ta O O O", "tags": "0011110101001001111010101000011110000011100111111000010001011110000010012121122121112112222211121212122112222122222112121111111221211112222112121111111111111111111111111", "positions_angstrom": [[3.792, 8.636, 7.508], [7.759, 6.128, 5.775], [9.799, 1.128, 9.29], [5.664, 9.332, 11.934], [0.068, 8.69, 8.786], [2.07, 9.51, 10.887], [2.529, 9.743, 5.579], [4.053, 5.165, 9.696], [0.84, 8.974, 7.382], [9.655, 7.359, 8.812], [9.82, 1.981, 7.911], [0.315, 0.647, 5.891], [1.068, 8.567, 10.048], [5.934, 2.507, 5.485], [5.158, 8.145, 8.25], [7.347, 1.586, 11.274], [7.656, 3.207, 11.538], [3.198, 1.122, 8.954], [4.385, 1.317, 12.442], [5.305, 6.587, 7.867], [0.83, 1.546, 11.797], [7.894, 6.068, 7.386], [4.838, 5.232, 11.112], [7.062, 10.428, 5.439], [6.66, 3.318, 9.152], [6.581, 5.103, 5.327], [7.075, 1.338, 7.637], [5.059, 8.904, 5.202], [7.426, 7.683, 5.366], [5.031, 8.22, 9.828], [3.089, 8.574, 11.682], [8.564, 1.232, 10.3], [7.43, 4.206, 10.253], [0.003, 4.905, 5.914], [1.467, 10.311, 6.664], [2.9, 5.617, 5.708], [6.392, 8.9, 7.507], [5.436, 4.038, 5.792], [4.351, 3.913, 11.917], [6.434, 5.328, 10.823], [7.151, 1.061, 12.792], [0.161, 3.307, 5.761], [8.515, 2.015, 5.588], [6.143, 5.867, 14.528], [1.302, -0.02, 11.938], [0.556, 1.66, 10.178], [3.297, 2.334, 10.056], [8.041, 9.378, 14.902], [6.07, 1.824, 8.801], [7.073, 1.446, 6.019], [10.377, 5.223, 7.513], [4.625, 1.343, 8.216], [3.629, 8.592, 5.872], [8.735, 4.942, 9.635], [6.535, 8.962, 5.868], [9.963, 1.967, 6.291], [4.356, 5.309, 8.132], [2.048, 2.519, 12.264], [9.2, 5.596, 5.193], [3.562, 2.493, 11.672], [3.031, 10.315, 9.868], [4.63, 8.181, 11.401], [9.731, 10.052, 8.963], [1.372, 5.433, 5.24], [4.016, 4.548, 5.121], [2.956, 5.472, 7.334], [5.168, 4.098, 7.408], [2.117, 0.875, 7.738], [10.054, 1.926, 12.674], [3.246, 7.139, 5.301], [9.157, 5.873, 8.366], [8.187, 8.085, 14.011], [4.716, 7.361, 23.808], [1.281, 3.871, 16.457], [1.219, 10.175, 23.763], [9.715, 5.149, 19.67], [8.215, 3.84, 20.151], [1.218, 3.555, 22.273], [4.719, 8.807, 22.286], [8.493, 9.061, 16.446], [6.47, 4.97, 21.791], [3.037, 4.819, 16.707], [1.408, 1.235, 19.462], [6.546, 10.059, 14.826], [4.717, 3.554, 22.275], [9.774, 4.008, 17.925], [10.292, 6.881, 18.735], [6.47, 10.22, 21.801], [1.217, 4.92, 23.748], [8.216, 10.174, 23.762], [8.22, 4.921, 23.748], [2.968, 4.969, 21.792], [9.312, 4.49, 14.129], [8.392, 8.985, 20.063], [6.47, -0.071, 19.647], [8.215, 2.117, 23.804], [1.198, 9.218, 15.964], [8.215, 7.361, 23.806], [10.787, 6.275, 16.102], [6.467, 6.216, 23.378], [10.075, 0.047, 19.769], [4.716, 2.115, 23.806], [1.218, 8.808, 22.288], [8.658, 2.308, 14.008], [1.083, 7.679, 17.435], [2.969, 2.44, 21.99], [9.968, 7.694, 21.996], [8.218, 8.808, 22.286], [9.967, 10.22, 21.806], [8.392, 8.044, 18.346], [6.467, 7.694, 21.995], [2.967, 10.221, 21.803], [9.967, 6.215, 23.378], [9.966, 0.973, 23.387], [2.967, 6.216, 23.378], [8.158, 5.415, 16.246], [10.197, 0.233, 16.432], [1.218, 2.117, 23.802], [4.862, 2.408, 18.434], [6.467, 0.969, 23.384], [4.714, 1.03, 19.975], [2.963, 10.349, 19.728], [2.652, 6.446, 17.8], [4.565, 8.998, 20.043], [9.675, 2.474, 15.699], [3.191, 5.924, 14.96], [7.945, 6.254, 19.18], [9.967, 2.442, 21.992], [4.722, 10.173, 23.76], [7.001, 3.192, 14.978], [4.719, 4.92, 23.748], [4.983, 6.338, 19.505], [1.513, 1.116, 16.646], [0.81, 3.789, 19.872], [4.531, 7.782, 18.329], [9.968, 4.969, 21.79], [6.466, 2.441, 21.991], [8.216, 3.556, 22.273], [2.968, 7.695, 21.996], [5.004, 3.585, 20.056], [6.365, 5.035, 19.735], [2.968, 0.971, 23.385], [9.859, 1.449, 18.089], [1.218, 7.361, 23.807], [9.037, 0.215, 14.692], [2.878, 3.265, 18.226], [2.648, 9.004, 18.138], [1.015, 2.766, 18.257], [4.634, 3.609, 16.384], [2.928, 10.215, 16.364], [8.229, 0.944, 19.995], [1.213, 9.279, 20.266], [5.262, 10.386, 13.471], [3.827, 0.227, 14.81], [6.612, 3.913, 17.952], [8.108, 6.209, 14.211], [8.124, 2.439, 18.644], [10.202, 9.36, 18.087], [5.185, 6.211, 16.796], [6.522, 1.297, 18.142], [6.099, 1.191, 10.305], [4.583, 8.491, 13.827], [6.355, 4.52, 16.082], [4.639, 7.061, 15.009], [6.437, 8.714, 18.3], [9.939, 4.574, 15.941], [3.806, 0.674, 17.715], [4.626, 6.62, 11.911], [4.138, 8.463, 16.303]]}, "run_times": ["melt and quench of 2 cells with the learned potential PET-MAD, 64 runs (169 atoms): 2,224 to 4,476 s each on 4 vCPUs (AMD EPYC, Intel Xeon).", "r²SCAN relaxation, 128 runs (169 atoms): 119 to 1,225 s each on 16 vCPUs (AMD EPYC, Intel Xeon).", "HSE06 single point, 4 runs (169 atoms): 440 to 830 s each on 16 vCPUs (AMD EPYC, Intel Xeon)."]}